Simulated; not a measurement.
{"formula": "SrSb3Se6", "space_group": "P2_1/m", "property": "band gap", "method": {"name": "HSE06, without phonons or spin–orbit coupling, but for the values that name the coupling", "program": "dft", "known_error": "In our tests HSE06 closed several narrow gaps, of up to 0.3 eV, and an optical one of 0.75 eV. A zero can also be false where the real crystal has a lower symmetry."}, "notes": ["The calculation keeps the crystal's symmetry, so it could miss a gap that needs orbitals or charges to order, or atoms to pair."], "structure": {"cell": {"a": 12.356, "b": 3.996, "c": 12.368, "beta": 113.33}, "sites": [["Sr", "2e", 0.2119, 0.25, 0.0497], ["Sb", "2e", 0.346, 0.25, 0.4644], ["Sb", "2e", 0.6147, 0.25, 0.1509], ["Sb", "2e", 0.9509, 0.25, 0.7181], ["Se", "2e", 0.1327, 0.25, 0.465], ["Se", "2e", 0.2242, 0.25, 0.7878], ["Se", "2e", 0.5657, 0.25, 0.3731], ["Se", "2e", 0.5861, 0.25, 0.9257], ["Se", "2e", 0.7444, 0.25, 0.7325], ["Se", "2e", 0.9851, 0.25, 0.1073]], "relaxed_in": "r²SCAN+rVV10", "starting_structure": "a calculated one from the Alexandria database"}, "values": {"band_gap_eV": 0.0, "band_gap_with_spin_orbit_eV": 0.0}, "ground_state": {"method": "r²SCAN+rVV10", "program": "dft", "energy_above_hull_meV_per_atom": 55, "band_gap_eV": 0.0, "band_gap_with_spin_orbit_eV": 0.0, "magnetic_order": "none"}, "notes_on_the_results": {"notes": ["When HSE06 is made self-consistent with spin–orbit coupling, there is still no gap."]}, "run_times": {"this_property": ["HSE06 single point with band energies (20 atoms, 36 k-points, bands at 9 k-points): 46 s on 32 vCPUs (AMD EPYC).", "r²SCAN+SOC single point with band energies (20 atoms, 56 k-points, with a search for the band edges over many further k-points): 73 s on 16 vCPUs (AMD EPYC).", "HSE06+SOC single point with band energies (20 atoms, 36 k-points, bands at 3 k-points): 23 min on 8 vCPUs (AMD EPYC).", "r²SCAN single point (20 atoms, 18 k-points): 17 s on 4 vCPUs (AMD EPYC).", "r²SCAN single point (20 atoms, 168 k-points): 32 s on 16 vCPUs (AMD EPYC).", "r²SCAN single point with band energies (20 atoms, 90 k-points, bands at 156 k-points): 45 s on 16 vCPUs (AMD EPYC).", "Together these used 4.1 vCPU-hours."]}}